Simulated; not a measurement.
{"formula": "AgGaSeS", "space_group": "Cc", "property": "lattice thermal conductivity", "of": {"temperature_K": 300}, "method": {"name": "the phonons' Boltzmann equation with three-phonon, four-phonon and isotope scattering, and wave-like tunnelling between branches, on forces from r²SCAN", "program": "The DFT code, phono3py 4.13 and FourPhonon 1.3, with our own scripts for the force constants", "known_error": "In our test of r²SCAN near 300 K on 7 crystals with such strongly damped phonons, it was typically a factor of 1.4 from the measured value, and mostly too low."}, "notes": ["Se and S are ordered here on sites with like surroundings, over which a real sample may mix them at random. The conductivity is the ordered model's. Scattering by disorder is left out, so the disordered alloy's may be several times lower, above all where it mixes unlike masses.", "The conductivity is a mean over directions, for the perfect lattice as it is at 0 K, whether or not that survives to this temperature.", "The force constants were fitted to the forces in 178 randomly displaced supercells, with Born charges found by perturbation theory with r²SCAN.", "The strongest bonds set the cubic forces' share, which says little of a loosely held atom.", "The carriers' medians are weighted by the heat that each mode carries, and that of the free path needn't be the product of the other two. These medians follow whichever modes still carry the heat, so more scattering can raise them.", "Branches are counted from the lowest at each wavevector.", "The phonons' mesh has 1,458 wavevectors, and a listed mode's share of the heat is that of all its equivalent wavevectors together. The modes nearest Γ also stand for the longer waves that the mesh misses, so their shares, and those of the lowest frequencies, depend on the mesh. The four-phonon rates are sampled at random, so the lifetime and share of a mode that is scattered mostly that way can be far off.", "Tunnelling between branches is in the conductivity, and is left out of the shares of the heat and of the medians.", "The grains' walls are taken to scatter every phonon. The values by axis within one grain have the bulk crystal's tunnelling.", "Wavevectors q are in the reciprocal axes of the conventional cell.", "The remaining notes are on the crystal's structure and ground state.", "r²SCAN puts Cu's and Ag's filled d levels too high, so such a compound's gap is typically 0.6 to 1.1 eV too narrow, and can close."], "caution": "Some of these results are doubtful; see the notes after them.", "values": {"conductivity_W_per_m_K": 0.73, "conductivity_by_axis_W_per_m_K": {"a": 0.76, "b": 0.68, "c": 0.8}, "principal_conductivities_W_per_m_K": [0.68, 0.7, 0.8], "isotopically_pure_conductivity_W_per_m_K": 0.73, "conductivity_in_100_nm_grains_W_per_m_K": 0.61, "conductivity_by_axis_within_one_100_nm_grain_W_per_m_K": {"a": 0.62, "b": 0.57, "c": 0.66}, "frequency_below_which_heat_is_carried_in_100_nm_grains_cm-1": {"50%": 40, "90%": 159}, "percent_of_heat_by_the_lowest_three_branches_in_100_nm_grains": 52, "lattice_thermal_diffusivity_mm2_per_s": 0.44, "isochoric_heat_capacity_MJ_per_m3_K": 1.67, "heat_carriers": {"median_free_path_nm": 6.3, "median_speed_km_per_s": 1.5, "median_lifetime_ps": 4.7, "percent_of_heat_capacity_that_carries_half_the_heat": 1.1}, "frequency_below_which_heat_is_carried_cm-1": {"50%": 32, "90%": 138}, "percent_of_heat_by_frequency_cm-1": {"0 to 25": 38, "25 to 50": 32, "50 to 75": 9, "75 to 100": 5, "100 to 125": 4, "125 to 150": 2, "150 to 175": 2, "175 to 200": 0, "200 to 225": 1, "225 to 250": 1, "over 250": 4}, "percent_of_heat_by_branch": {"1": 21, "2": 26, "3": 13, "4": 6, "5": 8, "6": 4, "7 to 24": 22}, "modes_that_carry_the_most_heat": [{"branch": 2, "at": "q = (1/9, 0, 0)", "equivalent_wavevectors": 2, "frequency_cm-1": 9, "speed_km_per_s": 1.7, "lifetime_ps": 120, "percent_of_heat": 3.3}, {"branch": 2, "at": "q = (1/9, 1/9, −1/9)", "equivalent_wavevectors": 4, "frequency_cm-1": 17, "speed_km_per_s": 2.3, "lifetime_ps": 30, "percent_of_heat": 2.4}, {"branch": 3, "at": "q = (0, 1/9, 0)", "equivalent_wavevectors": 2, "frequency_cm-1": 19, "speed_km_per_s": 4.1, "lifetime_ps": 19, "percent_of_heat": 2.3}, {"branch": 1, "at": "q = (1/9, 1/9, 0)", "equivalent_wavevectors": 4, "frequency_cm-1": 12, "speed_km_per_s": 1.8, "lifetime_ps": 41, "percent_of_heat": 2.2}, {"branch": 2, "at": "q = (1/9, 0, −1/9)", "equivalent_wavevectors": 2, "frequency_cm-1": 11, "speed_km_per_s": 1.9, "lifetime_ps": 61, "percent_of_heat": 2.2}, {"branch": 1, "at": "q = (1/9, 0, −1/9)", "equivalent_wavevectors": 2, "frequency_cm-1": 9, "speed_km_per_s": 1.6, "lifetime_ps": 82, "percent_of_heat": 2.0}, {"branch": 2, "at": "q = (0, 1/9, 0)", "equivalent_wavevectors": 2, "frequency_cm-1": 11, "speed_km_per_s": 2.3, "lifetime_ps": 48, "percent_of_heat": 1.8}, {"branch": 2, "at": "q = (0, 1/9, 1/9)", "equivalent_wavevectors": 4, "frequency_cm-1": 16, "speed_km_per_s": 2.1, "lifetime_ps": 21, "percent_of_heat": 1.5}], "heat_capacity_weighted_anharmonic_linewidth_percent_of_frequency": 4.2, "cubic_forces_at_classical_thermal_displacements_percent_of_harmonic": 21, "four_phonon_percent_of_heat_carrying_phonons_scattering": 28, "tunnelling_percent_of_conductivity": 16}, "structure": {"cell": {"a": 8.315, "b": 8.338, "c": 6.71, "beta": 127.41}, "sites": [["Ag", "4a", 0, 0.1449, 0], ["Ga", "4a", 0.0147, 0.3787, 0.5024], ["Se", "4a", 0.1504, 0.1361, 0.746], ["S", "4a", 0.1206, 0.3995, 0.2571]], "relaxed_in": "r²SCAN", "starting_structure": "a calculated one from the Materials Project"}, "ground_state": {"method": "r²SCAN", "program": "dft", "energy_above_hull_meV_per_atom": 3, "magnetic_order": "none"}, "notes_on_the_results": {"notes": ["The direction of the lowest principal value lies along b.", "The conductivity would be 39% higher without four-phonon scattering, and 1% lower in the relaxation-time approximation.", "Our own correction for the longest sound waves, which phono3py's mesh samples poorly, gives 10% of the conductivity.", "Tunnelling isn't calculated again for the mean values without four-phonon scattering, with one isotope of each element and in grains, but is held at 0.11 W/(m K).", "By the fitted force constants, the lowest optical mode at Γ is 29 cm⁻¹, with 73% of its kinetic energy on Ag and 16% on Se; and the lowest mode of the waves that double the cell, at q = (1/2, 1/2, 1/2), is 28 cm⁻¹, with 60% of its kinetic energy on Ag, 25% on Se and 11% on Ga. Under 40 cm⁻¹ the fit can be off by tens of cm⁻¹, and can hide a weak instability.", "At 300 K its phonons are strongly damped. Heat then also shifts their frequencies, which is left out, and can change the value by a third or more.", "A separate calculation of its harmonic spectrum, by frozen waves, found no imaginary mode at its own wavevectors."]}, "run_times": {"this_property": ["Drawing of randomly displaced supercells: 1 s on 4 vCPUs (Intel Xeon).", "r²SCAN single point, 53 runs: from 7 s (40 atoms, 9 k-points) to 20 s (40 atoms, 12 k-points) on 16 vCPUs, summing to 11 min.", "r²SCAN single point, 129 runs: from 7 s (24 atoms, 9 k-points) to 97 s (40 atoms, 6 k-points) on 4 vCPUs, summing to 57 min.", "r²SCAN DFPT permittivity and Born charges with their ground state (8 atoms, 120 k-points, 420-point k-mesh for the density and further k-points of its own for the field's response): 4.8 min on 4 vCPUs (AMD EPYC).", "phono3py and FourPhonon, phonon Boltzmann transport with three-phonon scattering and randomly sampled four-phonon processes, after a fit of force constants to given forces (8 atoms, 1,458 three-phonon q-points): 7.8 min on 16 vCPUs (AMD EPYC).", "Together these used 9.1 vCPU-hours."]}}